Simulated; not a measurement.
{"formula": "Np2Se5", "space_group": "P4_2/nmc", "property": "relaxed structure and formation energy", "method": {"name": "r²SCAN", "program": "dft", "known_error": "On compounds of Pa to Cm in our tests, with or without rVV10, it missed over 50 measured formation enthalpies by 0.07 to 0.08 eV per atom and 147 volumes by 2.2% on average."}, "notes": ["A learned potential took the relaxation's first steps, and DFT finished it. No distortion of lower symmetry was looked for, except any that an order of spins or orbitals brings, so the crystal may be unstable against one.", "The values with spin–orbit coupling rest on a further run, with no atom moved and the spins started along c. All the others leave it out. With Pa to Cm we haven't tested the coupling's effect on the formation energy against measurement, and it can differ much between functionals and between programs.", "The hull is built from a list of measured and predicted phases of these elements, in the same method. Most of those were relaxed by a learned potential and then loosely by DFT, which in a few left the potential's cell as it was.", "In our tests the cohesive energies of Th to Cm missed by up to 1 eV per atom.", "The states at the Fermi level are averaged over about 0.1 eV.", "A label such as Se1 counts that element's sites, in the structure's order.", "The formation energy is relative to α-Np and trigonal Se.", "Our list of phases has no other structure of this formula, so none was compared.", "A partly filled 5f shell has several states in r²SCAN, and a calculation can end in one that is up to 0.1 eV per atom above the lowest, with another gap and another ranking of the magnetic orders.", "The moments on neptunium are the spins alone, without the orbital moment, which opposes the spin and is usually as large or larger. The real moments on neptunium, and their order, may be quite different, or they may vanish.", "Neptunium has no stable isotope, so this crystal is radioactive.", "r²SCAN puts the filled 5f levels of neptunium too high and the empty ones too low, which can close a gap, and then makes its magnetic order unreliable.", "r²SCAN can give a metal moments that are too large, or that the real one lacks, and can choose the wrong order."], "caution": "Some of these results are doubtful; see the notes after them.", "structure": {"origin_choice": 2, "cell": {"a": 5.489, "c": 10.925}, "sites": [["Np", "4d", 0.25, 0.25, 0.1493], ["Se", "2a", 0.75, 0.25, 0.75], ["Se", "8g", 0.25, 0.508, 0.8969]], "relaxed_in": "r²SCAN", "before_relaxation": {"source": "a measured one from the Crystallography Open Database", "space_group": "P4_2/nmc", "origin_choice": 2, "cell": {"a": 5.449, "c": 10.643}, "sites": [["Np", "4d", 0.25, 0.25, 0.1491], ["Se", "2a", 0.75, 0.25, 0.75], ["Se", "8g", 0.25, 0.5069, 0.8969]]}}, "values": {"formation_energy_eV_per_atom": -1.444, "energy_above_hull_meV_per_atom": 13, "cohesive_energy_eV_per_atom": 4.49, "band_gap_eV": 0.0, "states_at_fermi_level_per_eV_per_atom": 0.67, "unenhanced_sommerfeld_coefficient_mJ_per_K2_per_mol_of_atoms": 1.58, "density_g_per_cm3": 8.77, "volume_Å3_per_atom": 23.51, "magnetic_order": "ferromagnetic", "kind_of_order_is_decided_in_this_method": false, "net_moment_μB_per_formula_unit": 6.97, "formation_energy_with_spin_orbit_eV_per_atom": -1.404, "band_gap_with_spin_orbit_eV": 0.0, "states_at_fermi_level_with_spin_orbit_per_eV_per_atom": 0.71, "dimensions_of_bonding": 3, "is_polar": false, "nearest_neighbours_Å": {"Se–Se": 2.66, "Np–Se": 2.96}, "neighbours": {"Np": "10 Se at 2.96 to 3.10 Å", "Se1": "4 Np at 2.96 Å", "Se2": "2 Se at 2.66 and 2.83 Å and 4 Np (1 at 3.05, 2 at 3.09 and 1 at 3.10 Å)"}, "lowest_mixture_of_other_formulas": [{"formula": "NpSe3", "space_group": "P2_1/m", "share_of_atoms": 0.571, "formation_energy_eV_per_atom": -1.282, "structure_is_from": "the Materials Project"}, {"formula": "NpSe2", "space_group": "Pbcm", "share_of_atoms": 0.429, "formation_energy_eV_per_atom": -1.69, "structure_is_by_analogy": true}], "energy_above_that_mixture_meV_per_atom": 13}, "measured": ["Measured at 100 K: a = 5.449 Å and c = 10.643 Å (Jin et al., Inorganic Chemistry, 2013; COD 4335678). The relaxed volume is 4.2% larger. In the measured cell, the relaxed fractional coordinates put every atom within 0.01 Å of its measured place.", "Measured: volume 22.57 Å³/atom (100 K, diffraction)."], "notes_on_the_results": {"notes": ["Through its 10 Se, Np shares faces with 4 Np, edges with 8 Np, and corners with 2 Np.", "The relaxed crystal is itself among the listed phases, and the Materials Project or the COD lists a sample in its space group.", "The magnetic order is undecided, since the states that were compared may fill their orbitals differently."]}, "run_times": {"relaxation_and_ground_state": ["r²SCAN single point, 5 runs (14 atoms, spin-polarised): from 55 s (36 k-points) to 2.7 min (150 k-points, light settings) on 4 vCPUs (AMD EPYC), summing to 9.5 min.", "r²SCAN single point, 7 runs (spin-polarised): from 35 s (14 atoms, 150 k-points, light settings) to 3.1 min (28 atoms, 150 k-points) on 16 vCPUs (AMD EPYC), summing to 15 min.", "r²SCAN single point, 2 runs (28 atoms, 150 k-points, spin-polarised): 6.2 to 8.2 min each on 32 vCPUs (AMD EPYC).", "r²SCAN relaxation, 4 runs (spin-polarised): from 2.5 min (14 atoms, 128 k-points, 7 steps) to 10 min (28 atoms, 150 k-points, 5 steps) on 16 vCPUs (AMD EPYC), summing to 22 min.", "r²SCAN relaxation, 2 runs (28 atoms, spin-polarised): 18 min (64 k-points, 7 steps) and 24 min (150 k-points, 5 steps) on 32 vCPUs (AMD EPYC).", "r²SCAN single point with band energies (14 atoms, 294 k-points, bands at 91 k-points, spin-polarised): 94 s on 16 vCPUs (AMD EPYC).", "r²SCAN single point with density of states (14 atoms, 64 k-points, 512-point k-mesh for the density of states, spin-polarised): 37 s on 16 vCPUs (AMD EPYC).", "r²SCAN+SOC single point with density of states (14 atoms, 64 k-points, 512-point k-mesh for the density of states): 6.4 min on 16 vCPUs (AMD EPYC).", "Together these used 43 vCPU-hours."]}}